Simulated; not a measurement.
{"formula": "Ba2IrSi", "space_group": "R3m", "property": "one free layer's structure and bands, and the energy to peel it off the crystal", "method": {"name": "r²SCAN+rVV10", "program": "dft", "known_error": "In our tests its exfoliation energies lay within the wide scatter of measurements for three crystals and 35% under the one measurement for a fourth, and of gapless layers only graphene has been compared, whose work function it put 0.3 eV too low."}, "notes": ["The layer's values leave out spin–orbit coupling.", "The layer was relaxed with about 14 Å of vacuum between its images, keeping its symmetry, and wasn't tested for distortions or unstable vibrations. Its cell is converged to about 0.3% by its stress, with any steps made between relaxations in fixed cells.", "The space group and the ground state are the bulk crystal's, as are the sizes of the errors in the later notes, though their warnings about the method hold for the layer too."], "caution": "Some of these results are doubtful; see the notes after them.", "values": {"exfoliation_energy_meV_per_Å2": 41.1, "exfoliation_energy_meV_per_atom": 158, "layer_band_gap_eV": 0.0, "layer_states_at_fermi_level_per_eV_per_atom": 1.21, "layer_work_function_eV": 2.77, "layer_magnetic_order": "none", "layer_thickness_between_outermost_nuclei_Å": 4.33, "layer_strain_when_freed_percent": 1.2, "layer_spacing_in_the_crystal_Å": 9.0, "shortest_contact_between_layers_Å": 5.09}, "structure": {"free_layer": {"layer_group_in_its_standard_setting": "p-6m2", "cell": {"a": 4.257, "b": 4.257, "gamma": 120.0}, "columns": ["element", "x", "y", "height_Å"], "atoms": [["Ba", 0.0, 0.0, -2.164], ["Ba", 0.0, 0.0, 2.164], ["Ir", 0.3333, 0.6667, 0.0], ["Si", 0.6667, 0.3333, 0.0]], "relaxed_in": "r²SCAN+rVV10"}, "bulk_crystal": {"cell": {"a": 4.207, "c": 27.007}, "sites": [["Ba", "3a", 0, 0, 0], ["Ba", "3a", 0, 0, 0.1677], ["Ir", "3a", 0, 0, 0.4171], ["Si", "3a", 0, 0, 0.7505]], "relaxed_in": "r²SCAN+rVV10", "starting_structure": "a calculated one from the Alexandria database"}}, "ground_state": {"method": "r²SCAN+rVV10", "program": "dft", "energy_above_hull_meV_per_atom": 79, "magnetic_order": "none"}, "notes_on_the_results": {"notes": ["Those differ slightly, which adds to the error of any difference between the runs, and can by itself fail a check.", "The shortest contact between the crystal's layers is Ba–Ba, which may be partly a chemical bond, unlike those in the van der Waals crystals of our tests."]}, "run_times": {"this_property": ["r²SCAN+rVV10 single point (4 atoms, 1,352 k-points): 46 s on 4 vCPUs (AMD EPYC).", "r²SCAN+rVV10 single point (4 atoms, 1,352 k-points): 24 s on 16 vCPUs (AMD EPYC).", "r²SCAN+rVV10 single point, 4 runs (4 atoms, 169 k-points, cell with vacuum): from 22 s to 2.8 min (spin-polarised) on 4 vCPUs (AMD EPYC), summing to 6.6 min.", "r²SCAN+rVV10 relaxation in a fixed cell, 3 runs (4 atoms, 169 k-points, spin-polarised, cell with vacuum, 4 steps): 50 to 68 s each on 16 vCPUs (AMD EPYC), summing to 3.0 min.", "r²SCAN+rVV10 single point with band energies (4 atoms, 169 k-points, bands at 96 k-points, cell with vacuum): 33 s on 4 vCPUs (AMD EPYC).", "Together these used 86 vCPU-minutes."]}}